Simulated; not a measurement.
{"formula": "KEuPdO3", "space_group": "C2/m", "property": "surface energy and band edges", "of": {"face": "(2 0 1)", "termination": "O, with Eu at 0.86 Å beneath it as cut"}, "method": {"name": "r²SCAN on a slab, with HSE06 for the band edges that are marked so", "program": "dft", "known_error": "Magnets with a gap are untested, and on ten faces of other crystals ionisation energies were on average 0.8 eV too low in r²SCAN and 0.4 eV off in HSE06, and up to 1.7 and 1.1 too low."}, "notes": ["The slab was started in the crystal's magnetic order, and no other was tried at the face.", "Its f electrons can settle in other orbitals than the crystal's, which isn't checked directly. In our tests that moved a metal's surface energy by about 0.1 J/m², and made an oxide's far too high.", "The band edges given are the crystal's own.", "The surface stress is rough: in our test on one face of a metal, it went from 0.8 to 1.9 N/m with the mesh and the thickness.", "The moments are sizes, for each element's outermost atoms, however deep those lie. Each is within a sphere whose radius is about 0.4 of its atom's shortest bond, so a change in that bond at the face changes the value by that alone.", "The cut isn't flat, but goes round some atoms.", "The cut breaks 18.5 K–O (2.64 to 2.92 Å) and 4.6 Eu–O (2.31 Å) bonds per nm², for the two new faces together.", "The slab's atoms weren't shaken in DFT, so any distortion that orders the orbitals at the face may have been missed. In our tests with a U on six faces whose ions have a choice of orbitals, shaking lowered two surface energies, by 12 and 23%.", "The slab is bare and stoichiometric. A learned potential (PET-OMat) chose its cut and starting positions, from which r²SCAN relaxed it, with its middle held. A reconstruction may have been missed.", "The remaining notes are on the crystal's structure and ground state.", "r²SCAN puts Eu's filled 4f levels too high, which narrows the gap of a compound of divalent Eu or closes it, and its volume can be 5% too small. It also binds trivalent Eu too weakly, by about 0.6 eV for each Eu atom beyond its usual error, in our test against measurement.", "Beside the open 4f shell of trivalent Ce, Eu or Yb, the gap in r²SCAN usually opens at the 4f levels, and was 4 to 8 times too narrow in our tests on five oxides.", "r²SCAN can choose the wrong magnetic order, or give one to a crystal that really has none."], "caution": "Some of these results are doubtful; see the notes after them.", "values": {"surface_energy_J_per_m2": 0.78, "ionisation_energy_eV": 3.98, "electron_affinity_eV": 3.87, "ionisation_energy_hse06_eV": 5.11, "electron_affinity_hse06_eV": 3.08, "work_function_eV": 3.89, "gap_at_face_eV": 0.0, "tensile_surface_stress_averaged_over_directions_N_per_m": 0.2, "outer_atoms_move_out_from_slab_middle_A": {"O": -0.18}, "moment_within_spheres_of_topmost_atoms_μB": {"Eu": 6.14}, "their_moment_within_spheres_in_the_crystal_μB": {"Eu": 6.05}}, "structure": {"cell": {"a": 13.132, "b": 3.923, "c": 7.329, "beta": 104.64}, "sites": [["K", "4i", 0.1433, 0, 0.0639], ["Eu", "4i", 0.1509, 0, 0.577], ["Pd", "4i", 0.494, 0, 0.7229], ["O", "4i", 0.0057, 0, 0.3073], ["O", "4i", 0.3323, 0, 0.6321], ["O", "4i", 0.3477, 0, 0.2223]], "relaxed_in": "r²SCAN", "starting_structure": "a measured one from the Crystallography Open Database", "slab": {"atoms": 60, "thickness_A": 21.1, "surface_cell": {"a": 3.92, "b": 11.18, "gamma": 100.1}}}, "ground_state": {"method": "r²SCAN", "program": "dft", "energy_above_hull_meV_per_atom": 0, "magnetic_order": "ferromagnetic", "kind_of_order_is_decided_in_this_method": false}, "notes_on_the_results": {"notes": ["The slab has next to no gap. That may be because its faces have states of their own, but also because its d or f electrons have filled other orbitals than in the crystal, so all its values are doubtful.", "HSE06 was run on a mesh that is coarse for a slab with no gap, so its band edges are less sure.", "The remaining notes are on the crystal's structure and ground state.", "Its Eu has a moment of about 6 μB, which marks it as trivalent, or nearly so. The real trivalent ion has no moment in its ground state, since its orbital moment, which is left out here, cancels its spin. r²SCAN also puts its one empty majority-spin 4f level at or just above the Fermi level, which closes any real gap or makes it far too narrow.", "The magnetic order is undecided, since the lowest states are too close to rank with confidence."]}, "run_times": {"this_property": ["The learned potential PET-OMat, first guess at the structure, which DFT may not use (12 atoms): 8 s on 4 vCPUs (AMD EPYC).", "The learned potential PET-OMat, screening and relaxations of candidate slabs, 3 runs (at most 96 atoms): from 37 s (1 face) to 6.8 min (13 faces) on 16 vCPUs, summing to 8.7 min.", "r²SCAN relaxation in a fixed cell, 9 runs (spin-polarised, cell with vacuum): from 32 s (24 atoms, 24 k-points, 5 steps) to 5.4 min (60 atoms, 40 k-points, 5 steps) on 16 vCPUs (AMD EPYC), summing to 15 min.", "r²SCAN single point, 13 runs (spin-polarised): from 20 s (24 atoms, 18 k-points, cell with vacuum) to 5.1 min (60 atoms, 70 k-points, cell with vacuum) on 16 vCPUs (AMD EPYC), summing to 21 min.", "r²SCAN single point with band energies, 4 runs (spin-polarised): from 11 s (12 atoms, 135 k-points, bands at 1 k-point) to 7.6 min (60 atoms, 70 k-points, bands at 24 k-points, cell with vacuum) on 16 vCPUs (AMD EPYC), summing to 14 min.", "r²SCAN single point with band energies (12 atoms, 36 k-points, bands at 1 k-point, spin-polarised): 13 s on 4 vCPUs (AMD EPYC).", "HSE06 single point with band energies (12 atoms, 36 k-points, bands at 2 k-points, spin-polarised): 39 s on 16 vCPUs (AMD EPYC).", "HSE06 single point, 3 runs (spin-polarised, cell with vacuum): from 3.0 min (24 atoms, 18 k-points) to 7.5 min (36 atoms, 12 k-points) on 16 vCPUs (AMD EPYC), summing to 15 min.", "Together these used 20 vCPU-hours.", "These runs were for 3 cuts of its faces together."]}}